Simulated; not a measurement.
{"formula": "BeGeP2", "space_group": "I-42d", "property": "point defect", "of": {"defect": "Be on Ge's site"}, "method": {"name": "HSE06 supercell at one k-point, with the atoms held where r²SCAN left them after a search in PBEsol, and corrected for its size", "program": "VASP 6.6.1, with our DFT code for the band gap and the permittivities, our DFT code for the step to the valence-band top, and pydefect 0.10.1 for the correction", "known_error": "This sort of defect wasn't checked systematically, but donors' levels deeper than 0.1 eV were 0.3 eV from measured ones on average, and anion vacancies' 0.5 eV. Any check of this hybrid's levels against measurement, here or in the notes, used r²SCAN's step from the supercell's highest filled level to the valence-band top. None was repeated with the hybrid's own step, which is used here. That step is calculated in our DFT code, and is taken to be the same in VASP."}, "notes": ["Charges from 0 to −2 were calculated, in a supercell of 48 atoms whose images lie 9.7 Å apart. There, at one mean-value k-point, away from Γ, VASP relaxed six defect structures with PBEsol, and then, with r²SCAN, the best at each charge that the defect held. A relaxation stops, often at its first step in the second functional, once it is predicted to gain under 4 meV more in the first or 8 meV in the second, and that gain is counted. One that runs out of steps may have up to 50 meV left. The size correction (after Kumagai and Oba) uses a static permittivity of 10.6 to 10.9 by axis.", "Only the nearest neighbours are listed, so longer bonds may be left out.", "The remaining notes are on the crystal's structure and ground state.", "The gap in r²SCAN is typically 20 to 30% too narrow, by our tests."], "caution": "Some of these results are doubtful; see the notes after them.", "structure": {"cell": {"a": 5.185, "c": 10.399}, "sites": [["Be", "4a", 0, 0, 0], ["Ge", "4b", 0, 0, 0.5], ["P", "8d", 0.2245, 0.25, 0.125]], "relaxed_in": "r²SCAN", "starting_structure": "a calculated one from the Materials Project"}, "values": {"host_band_gap_eV": 1.62, "stable_charges": [0, -1, -2], "further_charges_may_be_stable": true, "transition_levels": [{"charges": "0/-1", "above_valence_band_eV": null, "below_conduction_band_eV": null}, {"charges": "-1/-2", "above_valence_band_eV": null, "below_conduction_band_eV": null}]}, "ground_state": {"method": "r²SCAN", "program": "our DFT code", "energy_above_hull_meV_per_atom": 0, "magnetic_order": "none"}, "notes_on_the_results": {"notes": ["VASP then ran HSE06 on three of the defect's structures and on the perfect cell, with the atoms held. Those are the states that were stable in r²SCAN or might become so, and the hybrid hasn't tested any other charge. The valence-band top is the perfect cell's highest level, moved by HSE06's own step from its k-point to the true top, and the gap of 1.6 eV is HSE06's by our DFT code. The step from the perfect cell's highest filled level to the valence-band top is 0.63 eV, by two HSE06 runs in our DFT code on r²SCAN's structures: the perfect supercell at its one k-point, and the crystal's own cell on a k-mesh. Having only one k-point shifts that level, usually downwards through the exact exchange, and counting the step from it cancels that error.", "A carrier is widely spread in the hybrid. In so small a cell its exchange with itself and the size correction then make its level too deep, so that isn't settled. In our tests such acceptors came out 0.15 to 0.35 eV deeper than measured.", "As the Fermi level rises through the gap, the defect's charge goes from 0 to −1, then −2. (0/−1) isn't settled: at a charge of 0, a further hole may well be held like the one before it, but this method can't show by how much. (−1/−2) isn't settled, and came out 0.40 eV above the valence-band top and 1.22 eV below the conduction-band bottom. It isn't known whether the defect can turn positive.", "Counting from the valence-band top, the study from r²SCAN's energies, in the same gap, has (0/−1) not settled; (−1/−2) at 0.26 eV.", "At a charge of −2, it has 4 P at 2.18 Å, where Ge had 4 P at 2.33 Å. At a charge of −1, with one unpaired electron and 35% of the atoms' spin on two P, it has 4 P at 2.16 to 2.24 Å, where Ge had 4 P at 2.33 Å.", "At a charge of −1 a carrier has a wide orbital, which in so small a cell gains up to 0.16 eV too much by exchange with itself, so it may be bound that much less.", "These further numbers aren't settled. By HSE06's own states, at 0, −1 and −2, (0/−1) lies 0.04 eV inside the valence band. The energy of so spread a hole depends on the cell. At its one k-point, the perfect crystal's highest filled level lies 0.63 eV below the valence-band top, and the hole gains up to 0.16 eV by exchange with itself."]}, "run_times": {"this_property": ["Our DFT code, r²SCAN single point (8 atoms, 75 k-points): 6 s on 4 vCPUs (AMD EPYC).", "Our DFT code, HSE06 single point with band energies (8 atoms, 147 k-points, bands at 1 k-point): 7.2 min on 16 vCPUs (AMD EPYC).", "Our DFT code, r²SCAN single point with band energies (8 atoms, 147 k-points, bands at 4 k-points): 7 s on 4 vCPUs (AMD EPYC).", "Our DFT code, r²SCAN DFPT Γ-point phonons, permittivity and Born charges with their ground state (8 atoms, 147 k-points, further k-points of its own for the field's response): 70 s on 4 vCPUs (Intel Xeon Platinum 8488C).", "pydefect, finite-size charge corrections, 7 runs: 2 to 3 s each on 4 vCPUs (AMD EPYC), summing to 16 s.", "Our DFT code, HSE06 single point of the perfect supercell for the step to the valence-band top (48 atoms, 1 k-point): 12 s on 16 vCPUs (Intel Xeon).", "Our DFT code, HSE06 single point with band edges for the step to the valence-band top (8 atoms, 180 k-points): 16 s on 16 vCPUs (Intel Xeon).", "Its runs, timed or not, include those on the perfect crystal, and the semilocal search for the defect's structures."]}}